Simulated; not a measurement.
{"material": "amorphous SiO₂/largely crystalline HfO₂ with an oxide layer of Sc", "family": "dipole layers between amorphous silica and largely crystalline hafnia", "design": {"dopant": "Sc", "codopant": null, "share": 50}, "added_cations_1e14_per_cm2": {"Sc": 7.26}, "method": "Learned potentials made this structure. NEP89 quenched the two films, and PET-MAD relaxed them, and then, with every mass set to 25 u, melted the middle of the stack at 5000 K, held it at 3200 K for 4.5 ps, cooled it to 1400 K in 9 ps and then to 100 K, and relaxed it. r²SCAN at 500 eV (PAW, Γ point, dipole correction) then relaxed it for up to 12 steps, towards 0.12 eV/Å. Atoms tagged 0 stayed where the potentials put them, and those tagged 2 moved as one body. The undoped stacks' and crystalline oxides' values were calculated beforehand in the DFT code, with the same PAW files. A threshold shift is the vacuum step of a blank, which is the same stack with a layer of HfO₂, less this stack's.", "check_against_measurements": "This method missed its check: for six elements, differences between mean shifts were 0.32 V off, where 0.25 was allowed and predicting no change gives 0.44. That supports a large change's direction, and not its size. The other quantities are unchecked. Measured with Sc alone, in other stacks: −0.05 V for a whole film of its oxide, with fixed charge taken out (Adachi et al., ECS Transactions 11(4), 157, 2007).", "limits": "There is no silicon channel, gate metal or fixed charge, and the layer was put at the interface by hand. The potentials have no explicit long-range electrostatics. PET-MAD's energies favour large dipoles more than r²SCAN's do, so it probably exaggerates differences between layers. The slab's free faces can set its gap. The melt's height is fixed by an assumed volume for each oxide, which the added thickness mostly repeats.", "note": "This is one small glass. Its step scatters from glass to glass by 0.6 to 1.2 V, depending on the layer, so only the mean of many is a prediction. A state's shares are as the DFT code divides it among the atoms, and another division would give other shares.", "zero_of_the_shifts": "The blank only adds HfO₂ to HfO₂, which should shift nothing, yet its vacuum step lies 0.26 ± 0.05 V from that of the stack with no layer, for an unknown cause. So the zero of these shifts is unsure by about that much, and those from the blank were mostly more negative than the measured ones. This layer's mean shift is negative from the blank and positive from the stack with no layer, so the calculation doesn't show which way it moves a threshold.", "threshold_shift_of_all_cells_V": {"mean": -0.062, "standard_error": 0.065, "cells": 127, "mean_from_the_stack_with_no_layer": 0.209}, "r2SCAN": {"vacuum_step_hafnia_less_silica_eV": -0.35, "slab_gap_eV": 4.351, "highest_filled_state_shares": {"Si": 0.0, "O": 0.95, "Hf": 0.05, "Sc": 0.0}, "lowest_empty_state_shares": {"Si": 0.02, "O": 0.18, "Hf": 0.01, "Sc": 0.79}, "threshold_shift_V": -1.732, "largest_force_left_eV_per_angstrom": 0.108, "dopants": {"Sc": {"effective_coordination_number": 4.63, "oxygen_bond_angstrom": 2.064, "share_of_its_oxygens_on_Si": 0.41, "share_of_its_oxygens_on_Hf": 0.72}}, "Si_O_Si_bridges": 39, "oxygens_on_one_Si": 17, "O_O_bonds": 0}, "structure_from_the_learned_potentials": {"cell_angstrom": [10.5, 10.5, 29.0], "elements": "Si Si Si O O Si O Si O O O O O Si O Si O Si O O O Si O O Si O O O O O Si Si Si O Si Si O Si O O O O Si O Si O O O O O Si Si O O O Si Si O O O Si O O Si O O O O O O O O Hf O O O Hf O O O O O O O O O O O Hf Hf O O O O Hf O Hf Hf Hf Hf Hf O O O O Hf O Hf O Hf Hf O O O O Hf O O Hf O Hf Hf Hf O O Hf Hf O Hf Hf O O O O Hf O O O O O O O O O O O Sc O Sc O Sc O Sc O O O Sc O O Sc Sc Sc O O", "tags": "10000010011110101010001000001111110011000001101000111111111011110110100012221221221222211111122111212121121212221121112221122111221221211122122111111111111111111111", "positions_angstrom": [[1.91, 3.422, 11.958], [4.351, 6.326, 8.946], [2.448, 8.462, 8.097], [2.838, 4.144, 6.257], [7.627, 9.33, 5.399], [5.653, 1.527, 7.846], [5.007, 0.918, 9.166], [7.677, 0.293, 6.093], [6.146, 0.677, 6.527], [5.326, 9.926, 18.02], [9.675, 8.747, 13.934], [0.644, 4.329, 12.502], [4.937, 9.496, 10.765], [7.079, 5.138, 6.199], [7.471, 9.647, 10.187], [1.261, 4.443, 6.507], [9.512, 3.719, 10.15], [0.442, 7.311, 6.448], [3.38, 3.87, 12.346], [1.574, 8.473, 6.713], [0.241, 3.421, 5.705], [9.214, 2.897, 6.022], [6.336, 6.717, 12.093], [8.537, 1.519, 5.363], [8.112, 7.9, 6.029], [5.745, 7.101, 8.787], [7.882, 7.853, 7.65], [10.353, 6.924, 7.898], [6.971, 4.385, 11.496], [9.51, 10.34, 11.902], [0.172, 7.432, 9.415], [9.031, 9.98, 10.426], [7.608, 5.906, 11.531], [0.331, 6.001, 10.363], [7.291, 6.694, 8.639], [4.309, 4.074, 6.935], [1.458, 9.866, 12.748], [6.38, 10.078, 11.283], [3.362, 9.729, 8.445], [4.557, 2.524, 7.248], [8.149, 4.062, 5.638], [8.451, 0.153, 7.511], [8.473, 1.536, 8.38], [9.717, 8.612, 9.934], [3.965, 10.378, 9.802], [7.405, 5.312, 7.791], [1.563, 8.227, 9.429], [3.285, 7.091, 8.011], [7.002, 2.208, 8.449], [9.685, 7.836, 5.595], [5.255, 2.749, 16.079], [0.136, 5.829, 12.196], [8.023, 6.478, 10.045], [4.184, 1.478, 16.028], [1.083, 6.808, 12.972], [9.031, 1.604, 14.532], [2.515, 0.56, 12.387], [9.116, 1.032, 9.793], [1.689, 3.567, 10.34], [4.376, 4.826, 8.37], [10.419, 9.987, 13.232], [4.007, 6.16, 10.503], [9.087, 2.011, 16.075], [0.419, 4.254, 9.639], [0.984, 4.418, 8.126], [2.839, 0.451, 10.774], [9.028, 5.982, 12.342], [9.368, 2.627, 7.62], [6.752, 7.232, 14.734], [7.318, 6.586, 5.465], [1.026, 5.926, 5.869], [5.529, 4.662, 6.01], [7.87, 8.977, 14.785], [3.81, 6.434, 21.815], [6.298, 1.188, 23.574], [3.811, 9.934, 21.816], [6.46, 3.082, 19.54], [6.34, 6.434, 21.617], [1.093, 6.43, 21.638], [5.132, 4.576, 19.945], [6.297, 4.686, 23.571], [3.498, 1.18, 23.635], [5.387, 1.233, 19.914], [8.738, 8.182, 23.637], [1.052, 4.681, 23.594], [6.298, 8.191, 23.567], [9.067, 2.927, 21.823], [2.959, 2.927, 17.996], [6.578, 9.758, 19.553], [4.018, 8.326, 18.091], [2.272, 8.054, 19.098], [0.045, 1.24, 19.917], [7.186, 5.72, 17.57], [6.34, 9.941, 21.613], [2.349, 6.431, 23.218], [5.083, 8.141, 19.929], [1.281, 9.956, 19.43], [0.913, 6.5, 19.538], [10.185, 1.179, 22.117], [9.481, 1.37, 17.946], [7.59, 9.932, 23.202], [4.323, 6.109, 13.675], [1.094, 9.932, 21.637], [8.271, 8.791, 16.587], [4.673, 6.303, 18.052], [2.349, 2.93, 23.217], [10.008, 6.498, 18.148], [10.182, 4.679, 22.12], [5.667, 9.705, 14.847], [7.59, 6.432, 23.204], [2.349, 9.931, 23.218], [9.067, 9.93, 21.821], [0.091, 10.057, 17.871], [5.684, 2.511, 17.664], [6.342, 2.93, 21.615], [1.424, 2.97, 19.483], [7.668, 4.808, 19.908], [10.425, 8.339, 20.033], [7.59, 2.928, 23.204], [3.498, 8.181, 23.634], [4.929, 4.684, 22.098], [3.265, 4.875, 17.49], [6.36, 6.27, 19.428], [1.094, 2.926, 21.635], [3.813, 2.933, 21.819], [5.278, 7.925, 13.552], [4.031, 1.142, 18.161], [3.826, 0.568, 13.34], [4.928, 8.185, 22.096], [4.93, 1.184, 22.097], [6.165, 2.605, 14.784], [1.053, 8.183, 23.595], [8.736, 4.678, 23.635], [4.778, 4.332, 16.136], [10.183, 8.182, 22.12], [8.181, 2.731, 18.648], [2.561, 1.05, 19.594], [0.165, 3.085, 18.001], [1.054, 1.183, 23.594], [8.74, 1.178, 23.636], [8.768, 2.629, 13.293], [9.068, 6.431, 21.825], [3.496, 4.683, 23.632], [7.554, 7.971, 19.374], [2.239, 5.806, 16.154], [10.427, 4.653, 20.048], [3.782, 9.91, 15.367], [2.259, 5.022, 19.222], [4.812, 5.138, 11.961], [4.402, 7.874, 16.175], [9.059, 4.63, 18.466], [1.648, 1.926, 12.472], [5.837, 6.188, 16.23], [3.352, 8.496, 13.968], [7.838, 0.482, 14.39], [10.398, 0.757, 14.234], [2.529, 6.719, 14.379], [8.181, 0.017, 18.802], [2.927, 10.005, 17.394], [8.2, 2.739, 11.478], [5.92, 0.948, 13.742], [9.179, 8.467, 18.257], [6.564, 1.166, 11.696], [6.606, 9.285, 12.663]]}, "structure_after_r2SCAN": {"cell_angstrom": [10.5, 10.5, 29.0], "elements": "Si Si Si O O Si O Si O O O O O Si O Si O Si O O O Si O O Si O O O O O Si Si Si O Si Si O Si O O O O Si O Si O O O O O Si Si O O O Si Si O O O Si O O Si O O O O O O O O Hf O O O Hf O O O O O O O O O O O Hf Hf O O O O Hf O Hf Hf Hf Hf Hf O O O O Hf O Hf O Hf Hf O O O O Hf O O Hf O Hf Hf Hf O O Hf Hf O Hf Hf O O O O Hf O O O O O O O O O O O Sc O Sc O Sc O Sc O O O Sc O O Sc Sc Sc O O", "tags": "10000010011110101010001000001111110011000001101000111111111011110110100012221221221222211111122111212121121212221121112221122111221221211122122111111111111111111111", "positions_angstrom": [[1.919, 3.568, 11.981], [4.351, 6.326, 8.946], [2.448, 8.462, 8.097], [2.838, 4.144, 6.257], [7.627, 9.33, 5.399], [5.653, 1.527, 7.846], [4.999, 0.914, 9.164], [7.677, 0.293, 6.093], [6.146, 0.677, 6.527], [5.056, 10.317, 18.06], [9.569, 8.984, 14.07], [0.712, 4.529, 12.559], [4.904, 9.584, 10.852], [7.079, 5.138, 6.199], [7.428, 9.762, 10.167], [1.261, 4.443, 6.507], [9.526, 3.759, 10.157], [0.442, 7.311, 6.448], [3.404, 3.924, 12.399], [1.574, 8.473, 6.713], [0.241, 3.421, 5.705], [9.214, 2.897, 6.022], [6.301, 6.817, 12.095], [8.537, 1.519, 5.363], [8.112, 7.9, 6.029], [5.745, 7.101, 8.787], [7.882, 7.853, 7.65], [10.353, 6.924, 7.898], [6.904, 4.479, 11.465], [9.43, 10.389, 11.915], [0.138, 7.48, 9.406], [9.0, 10.028, 10.431], [7.555, 5.989, 11.537], [0.277, 6.06, 10.345], [7.291, 6.694, 8.639], [4.309, 4.074, 6.935], [1.363, 10.042, 12.793], [6.375, 10.2, 11.306], [3.362, 9.729, 8.445], [4.557, 2.524, 7.248], [8.149, 4.062, 5.638], [8.451, 0.153, 7.511], [8.473, 1.536, 8.38], [9.678, 8.657, 9.925], [3.931, 10.404, 9.817], [7.405, 5.312, 7.791], [1.538, 8.254, 9.414], [3.285, 7.091, 8.011], [7.002, 2.208, 8.449], [9.685, 7.836, 5.595], [5.018, 3.085, 16.086], [0.084, 5.96, 12.166], [8.012, 6.521, 10.048], [3.966, 1.799, 16.026], [0.95, 7.089, 12.823], [8.917, 1.839, 14.511], [2.428, 0.696, 12.348], [9.153, 1.057, 9.772], [1.719, 3.745, 10.369], [4.376, 4.826, 8.37], [10.322, 10.162, 13.282], [3.981, 6.205, 10.495], [8.953, 2.264, 16.046], [0.418, 4.326, 9.644], [0.984, 4.418, 8.126], [2.767, 0.489, 10.738], [8.975, 6.03, 12.343], [9.368, 2.627, 7.62], [6.51, 7.514, 14.732], [7.318, 6.586, 5.465], [1.026, 5.926, 5.869], [5.529, 4.662, 6.01], [7.69, 9.241, 14.786], [3.537, 6.84, 21.848], [6.024, 1.594, 23.607], [3.537, 10.34, 21.849], [6.182, 3.47, 19.569], [6.066, 6.841, 21.65], [0.819, 6.836, 21.671], [4.861, 4.959, 19.966], [6.023, 5.092, 23.604], [3.225, 1.587, 23.667], [5.1, 1.634, 19.946], [8.464, 8.588, 23.67], [0.779, 5.087, 23.627], [6.024, 8.597, 23.6], [8.793, 3.334, 21.855], [2.676, 3.306, 18.0], [6.302, 10.171, 19.59], [3.746, 8.711, 18.169], [1.979, 8.45, 19.136], [-0.245, 1.656, 19.933], [6.93, 6.14, 17.618], [6.066, 10.347, 21.646], [2.076, 6.838, 23.25], [4.801, 8.532, 19.97], [0.986, 10.348, 19.465], [0.634, 6.9, 19.577], [9.911, 1.585, 22.15], [9.206, 1.771, 17.98], [7.317, 10.339, 23.235], [4.147, 6.377, 13.57], [0.82, 10.339, 21.669], [7.939, 9.13, 16.623], [4.392, 6.666, 18.09], [2.075, 3.336, 23.25], [9.744, 6.904, 18.172], [9.908, 5.085, 22.153], [5.54, 9.98, 14.741], [7.317, 6.838, 23.237], [2.076, 10.338, 23.251], [8.793, 10.336, 21.853], [-0.2, 10.44, 17.907], [5.399, 2.882, 17.688], [6.068, 3.337, 21.647], [1.143, 3.375, 19.498], [7.393, 5.198, 19.945], [10.133, 8.74, 20.062], [7.316, 3.335, 23.236], [3.224, 8.588, 23.666], [4.655, 5.09, 22.131], [3.015, 5.234, 17.482], [6.088, 6.666, 19.469], [0.821, 3.332, 21.668], [3.539, 3.339, 21.851], [5.155, 8.168, 13.431], [3.744, 1.514, 18.172], [3.756, 0.775, 13.258], [4.654, 8.592, 22.129], [4.656, 1.59, 22.13], [5.971, 2.897, 14.816], [0.78, 8.589, 23.627], [8.463, 5.085, 23.668], [4.553, 4.675, 16.127], [9.909, 8.588, 22.152], [7.877, 3.16, 18.584], [2.271, 1.44, 19.603], [-0.117, 3.494, 18.022], [0.78, 1.589, 23.627], [8.466, 1.584, 23.669], [8.672, 2.868, 13.268], [8.794, 6.837, 21.858], [3.223, 5.089, 23.665], [7.267, 8.38, 19.409], [2.08, 6.176, 16.088], [10.156, 5.056, 20.075], [3.685, 10.148, 15.415], [1.966, 5.433, 19.176], [4.776, 5.263, 12.01], [4.254, 8.309, 16.28], [8.779, 5.036, 18.496], [1.562, 2.063, 12.388], [5.586, 6.578, 16.283], [3.264, 8.73, 13.99], [7.705, 0.742, 14.348], [10.28, 1.0, 14.189], [2.357, 6.992, 14.276], [7.887, 0.444, 18.84], [2.68, 10.363, 17.412], [8.142, 2.848, 11.446], [5.778, 1.258, 13.737], [8.893, 8.846, 18.283], [6.53, 1.294, 11.681], [6.673, 9.378, 12.647]]}, "run_times": ["melt and quench of 2 cells with the learned potential PET-MAD, 64 runs (164 atoms): 3,988 to 5,623 s each on 4 vCPUs (AMD EPYC).", "r²SCAN relaxation, 127 runs (164 atoms): 100 to 1,087 s each on 16 vCPUs (AMD EPYC, Intel Xeon).", "HSE06 single point, 4 runs (164 atoms): 388 to 533 s each on 16 vCPUs (AMD EPYC)."]}